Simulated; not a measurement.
{"film": "amorphous Ga₂O₃", "defect": "one H in an oxygen vacancy", "method": "Plane-wave PAW DFT in VASP 6.6.1, with the potentials In_d, Ga_d_GW, Zn, O and H, at 450 eV, in a periodic amorphous cell of about 72 metal atoms, made self-consistent at the one k-point (¼, ¼, ¼). Each run begins with a rough one in PBEsol, which in a charged cell gives a BRMIX warning, as it starts from neutral atoms. Every run is a single point at a structure that r²SCAN relaxed in our DFT code, in a cell that a learned potential had quenched. A defect's structure is a minimum from a search about one site. It needn't be the lowest there, nor its charge the stable one. The cell has one defect for about 100 O, and a uniform background cancels any charge. Its O are matched to the perfect film's by the least movement, which also names any vacant site, and a distance from the defect is from the nearest of that site and its H. r²SCAN and LAK are meta-GGAs, and HSE06 is a screened hybrid. A quadrupole coupling, as NMR sees it, is C_Q = eQV_zz/h, where V_zz is the largest principal value in size of the electric field gradient at the nucleus, with the atoms at rest and no spin. η is that tensor's asymmetry, from 0 to 1, and near 1 the sign of C_Q means little. Q is 2.85783 for ²H, −25.58 for ¹⁷O, 772 for ¹¹⁵In, 107 for ⁷¹Ga and 122 for ⁶⁷Zn, in mb (Pyykkö, Mol. Phys. 116, 1328, 2018), the last good to 8%. The cores are frozen, so their polarisation is left out. The atoms described are any H, any hydroxyl's O, the nearest metal to any H on metal and, where electrons are trapped, the nearby metal or pair of metals whose spheres gain most s electrons in r²SCAN. Beside an H, those must also match the metals that hold the electrons in our DFT code. If that leaves no O or no metal, the most changed one is added, which is that within 4 Å whose 1s level the defect moves most, up or down. In, Ga and Zn count as bonded to O within 2.65, 2.35 and 2.5 Å, and to H within 2.45, 2.2 and 2.25, and H to O within 1.3.", "film's_making": "The film is modelled by 8 cubic, periodic and stoichiometric cells of 180 atoms, with no surface and no hydrogen of their own. A learned potential cooled each from a melt, at 10 K/ps from 1,900 to 700 K, at no pressure. r²SCAN relaxed the cells to zero pressure, though a cube keeps a shear stress of about 1 GPa, and aged them: it put a vacancy (neutral, and +2) or a proton at each O, or a hydride beside each metal atom, relaxed, undid that and relaxed again, and kept any form that was over 0.04 eV lower with no O–O or metal–metal bond. A wider search can still find lower ones. A sputtered or ALD film isn't made so, and its structure may differ.", "known_errors": "Against PySCF's r²SCAN with all electrons in 11 small molecules, the gradients at In, Ga and Zn were on average 10 to 12% too small with the usual potentials, and 2 to 4% with semicore ones, which free the next s and p shells. With either they were about 4% too small at O, and 3% too large at H. In four cells of amorphous InGaZnO₄, semicore potentials raised In's by 10%, Ga's by 9% and Zn's by 4%. No value here is corrected for that. In five defects' cells with the usual potentials, a cutoff of 600 eV or four k-points moved an element's in r²SCAN by under 1% on average. No larger cell was tried, and no second code has repeated a film.", "lab_check": "Against seven measured couplings of Zn, Ga and O in crystalline oxides and hydroxides, r²SCAN's median miss was 20%, which misses our bar of 15%, LAK's 20% and HSE06's 18%. r²SCAN's were 20 to 26% too small at three Ga, 43% at the one Zn, and up to 17% too large at three O. With semicore potentials, which we tried afterwards, its median miss was 18%. We found none at In or H, or in a film.", "series": "Quadrupole couplings: single H atoms in oxygen vacancies in amorphous Ga₂O₃", "cell": {"name": "cell 3, site 144", "atoms_with_no_defect": "Ga72 O108", "side_Å": 12.74, "film's_density_g/cm³": 5.26}, "charge": "−1", "hydrogen_is": "H on metal", "metals_about_the_vacant_site_in_the_perfect_film": "Ga3", "atoms_within_4_Å_of_the_defect_or_described_below,_by_their_numbers_in_this_cell,_xyz_in_Å": "the vacant site: 0.09 -0.53 0.83; H 179: 0.00 0.00 0.00; Ga 18: 0.70 -0.30 -1.34; Ga 41: 1.16 -1.65 1.56; Ga 58: -0.72 -0.50 2.55; O 126: -0.92 0.34 -2.25; O 127: 2.07 -1.75 -0.10; Ga 25: -2.45 0.28 -1.25; O 123: 2.41 0.57 -1.31; O 150: 2.40 -0.62 2.59; O 149: 0.73 2.81 -0.84; O 159: -2.90 -0.84 0.09; O 88: 0.86 -1.86 -2.38; O 87: 0.12 0.96 3.61; Ga 67: 2.36 2.09 -0.23; O 155: 2.12 1.80 1.51; O 72: -2.63 1.78 -0.05; O 89: -1.37 -3.32 0.18; Ga 20: -0.92 3.13 0.04; O 103: 0.87 -3.48 2.06; O 113: -0.71 2.67 1.82; O 97: -2.55 -0.12 2.80; O 153: 0.13 -1.45 4.04; Ga 16: 1.60 -0.28 4.27; Ga 10: -3.41 0.87 1.45; Ga 56: 3.73 -0.66 -0.43; Ga 62: -3.10 -2.62 0.46; Ga 60: 1.01 2.67 2.85; Ga 29: 1.89 -3.15 -1.43", "about_this_form": ["Its H is bonded as at charge +1, and metals nearby trap the two further electrons. Except in Ga-rich films with no In, such forms nearly always lie over their site's form at +1 in HSE06, even with the Fermi level at the conduction edge."], "nuclei": [{"nucleus": "²H of atom 179", "is": "an H on metal", "neighbours_(and_how_many_O_each_metal_has)": "Ga at 1.54 Å (4 O); nearest O at 2.45 and 2.71 Å", "C_Q_MHz": {"r²SCAN": 0.075, "LAK": 0.078, "HSE06": 0.076}, "η": {"r²SCAN": 0.12, "LAK": 0.13, "HSE06": 0.12}}, {"nucleus": "¹⁷O of atom 153", "is": "the most changed O within 4 Å", "neighbours_(and_how_many_O_each_metal_has)": "Ga at 1.77 Å (4 O), Ga at 1.89 Å (5 O), Ga at 1.96 Å (3 O)", "from_the_defect_Å": 3.34, "in_the_perfect_film": "Ga at 1.83 Å (4 O), Ga at 1.99 Å (5 O), Ga at 2.09 Å (5 O), Ga at 2.09 Å (5 O)", "moved_from_there_Å": 0.68, "in_the_perfect_film_in_r²SCAN": {"C_Q_MHz": -3.1, "η": 0.77}, "C_Q_MHz": {"r²SCAN": 4.77, "LAK": 4.57, "HSE06": 4.89}, "η": {"r²SCAN": 0.46, "LAK": 0.44, "HSE06": 0.5}}, {"nucleus": "⁷¹Ga of atom 18", "is": "the nearest metal to an H on metal", "neighbours": "O at 1.88, 1.91, 1.97 and 2.35 Å; H at 1.54 Å; nearest metal Ga at 3.08 Å", "from_the_defect_Å": 1.54, "in_the_perfect_film": "O at 1.88, 1.89, 1.91, 1.95 and 2.17 Å; nearest metal Ga at 3.00 Å", "moved_from_there_Å": 0.42, "in_the_perfect_film_in_r²SCAN": {"C_Q_MHz": 13.8, "η": 0.07}, "C_Q_MHz": {"r²SCAN": -32.0, "LAK": -32.3, "HSE06": -32.8}, "η": {"r²SCAN": 0.92, "LAK": 0.91, "HSE06": 0.91}}, {"nucleus": "⁷¹Ga of atom 58", "is": "a metal with a share of the trapped electrons", "neighbours": "O at 1.88, 1.96 and 1.99 Å; nearest metal Ga at 2.41 Å", "from_the_defect_Å": 1.9, "in_the_perfect_film": "O at 1.86, 1.86, 1.91, 2.05 and 2.09 Å; nearest metal Ga at 2.94 Å", "moved_from_there_Å": 0.75, "s_electrons_gained_in_r²SCAN": 0.2, "in_the_perfect_film_in_r²SCAN": {"C_Q_MHz": 15.5, "η": 0.53}, "C_Q_MHz": {"r²SCAN": -29.7, "LAK": -31.3, "HSE06": -31.1}, "η": {"r²SCAN": 0.94, "LAK": 0.9, "HSE06": 0.91}}, {"nucleus": "⁷¹Ga of atom 41", "is": "a metal with a share of the trapped electrons", "neighbours": "O at 1.90, 1.91 and 1.92 Å; nearest metal Ga at 2.41 Å", "from_the_defect_Å": 1.71, "in_the_perfect_film": "O at 1.88, 1.89, 1.93, 1.96 and 2.09 Å; nearest metal Ga at 2.94 Å", "moved_from_there_Å": 0.28, "s_electrons_gained_in_r²SCAN": 0.12, "in_the_perfect_film_in_r²SCAN": {"C_Q_MHz": -16.1, "η": 0.92}, "C_Q_MHz": {"r²SCAN": 16.3, "LAK": 16.9, "HSE06": 16.7}, "η": {"r²SCAN": 0.9, "LAK": 0.98, "HSE06": 0.93}}], "other_atoms_within_4_Å": {"columns": "the atom (and its neighbours), its distance from the defect in Å, C_Q in MHz in the perfect film in r²SCAN, the same here in r²SCAN, LAK and HSE06, and η here in r²SCAN", "rows": ["O 126 (Ga3) 2.45 6.07 5.97 5.57 6.16 0.36", "O 127 (Ga4) 2.51 3.40 4.98 4.78 5.05 0.28", "Ga 25 (4 O) 2.76 20.2 20.5 20.6 21.5 0.54", "O 123 (Ga3) 2.80 3.86 3.47 3.32 3.58 0.74", "O 150 (Ga3) 2.91 5.47 5.43 5.25 5.56 0.60", "O 149 (Ga3) 3.02 6.58 6.22 5.88 6.39 0.18", "O 159 (Ga3, was Ga2) 3.02 -5.66 5.26 4.94 -5.43 0.98", "O 88 (Ga3) 3.14 5.95 5.76 5.38 6.00 0.50", "O 87 (Ga4) 3.16 2.23 -2.62 -2.54 -2.64 0.82", "Ga 67 (4 O) 3.16 17.2 -17.2 -17.3 -17.8 0.94", "O 155 (Ga3) 3.17 6.13 5.50 5.14 5.68 0.40", "O 72 (Ga4) 3.17 2.34 1.78 1.71 1.82 0.53", "O 89 (Ga3) 3.22 4.84 4.77 4.50 4.90 0.20", "Ga 20 (5 O) 3.26 -16.9 -21.1 -21.4 -21.9 0.30", "O 103 (Ga3) 3.29 5.32 4.87 4.60 4.96 0.20", "O 113 (Ga3) 3.31 3.48 5.29 5.02 5.45 0.53", "O 97 (Ga3) 3.31 6.48 6.32 6.05 6.45 0.12", "Ga 16 (5 O) 3.76 29.8 19.9 20.1 20.4 0.55", "Ga 10 (5 O, was 4 O) 3.81 12.7 10.2 10.3 10.5 0.50", "Ga 56 (5 O) 3.81 13.2 12.4 12.4 12.7 0.74", "Ga 62 (4 O) 3.83 23.8 23.8 23.8 24.4 0.49", "Ga 60 (6 O, was 5 O) 3.89 22.3 6.2 6.2 6.4 0.76", "Ga 29 (5 O) 3.90 -27.8 -24.5 -24.6 -25.1 0.44"]}, "run_times": ["r²SCAN ground state, with core levels and field gradients, in VASP, 2 runs (180 atoms): 475 to 617 s each on 16 vCPUs (Intel Xeon).", "LAK ground state, with core levels and field gradients, in VASP (180 atoms): 877 s on 16 vCPUs (Intel Xeon).", "HSE06 ground state, with core levels and field gradients, in VASP (180 atoms): 4,297 s on 16 vCPUs (AMD EPYC)."]}